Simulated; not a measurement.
{"formula": "Fr2HgF4", "space_group": "I4/mmm", "property": "electric field gradients and quadrupole couplings", "method": {"name": "r²SCAN", "program": "dft", "known_error": "These runs use's own PAW data, which differ from the ground state's."}, "notes": ["The gradients are for atoms at rest. Vzz is the tensor's principal value of largest size. A coupling is the size of eQVzz/h, for the isotope's tabulated quadrupole moment Q (Stone, IAEA, INDC(NDS)-0833, 2021). A site's number counts its element's sites in the structure's order.", "Spin–orbit coupling is left out, which can move the gradients at and beside Hg. In our tests it moved some heavy elements' by next to nothing, and Bi's in Bi₂Se₃ by over half.", "We haven't compared a gradient at Fr and Hg with measurement, so the known error doesn't cover it.", "The remaining notes are on the crystal's structure and ground state.", "Nearly all the compounds of Fr from which the hull is built are copies of like elements' compounds, so a missing competing phase is likelier than usual.", "The gap of a halide in r²SCAN is typically 25 to 35% too narrow, by our tests.", "With spin–orbit coupling a gap in r²SCAN is usually too narrow, so it needn't be nearer the real one than the gap without."], "structure": {"cell": {"a": 4.682, "c": 14.849}, "sites": [["Fr", "4e", 0, 0, 0.3559], ["Hg", "2a", 0, 0, 0], ["F", "4c", 0, 0.5, 0], ["F", "4e", 0, 0, 0.1505]], "relaxed_in": "r²SCAN", "starting_structure": "a guess, made by putting other elements into another crystal's structure, with its cell estimated from like compounds, by learned potentials and a fit to DFT's volumes"}, "values": {"sites": {"Fr": {"Vzz_1e21_V_per_m2": -4.97, "asymmetry": 0.0}, "Hg": {"Vzz_1e21_V_per_m2": -13.5, "asymmetry": 0.0, "Vzz_axis": "along c (towards a neighbouring F)", "isotope": "201Hg", "quadrupole_coupling_size_MHz": 126, "highest_NQR_line_MHz": 63.1}, "F1": {"Vzz_1e21_V_per_m2": 9.76, "asymmetry": 0.04}, "F2": {"Vzz_1e21_V_per_m2": 8.46, "asymmetry": 0.0}}}, "ground_state": {"method": "r²SCAN", "program": "dft", "energy_above_hull_meV_per_atom": 0, "magnetic_order": "none"}, "run_times": {"this_property": ["r²SCAN single point with electric field gradients (7 atoms, 243 k-points): 8 s on 4 vCPUs (Intel Xeon)."]}}